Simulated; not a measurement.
{"formula": "Ba2CuReO6", "space_group": "R-3m", "property": "spin–orbit splittings at the band edges", "method": {"name": "r²SCAN with spin–orbit coupling", "program": "dft", "known_error": "In our tests on 11 semiconductors with no atom heavier than tellurium, r²SCAN's split-off energies were typically 5% under the measured ones (in Carrier and Wei, arXiv:cond-mat/0403409), while its gaps are usually too narrow, and its spin splittings have had only one test against measurement (Sakano et al., arXiv:1205.3005)."}, "notes": ["The bands, and so the gap, were made self-consistent with spin–orbit coupling, with no atom moved.", "The crystal has an inversion, which with time reversal keeps every level twofold, so no band's spins are split.", "Coordinates of k are in the reciprocal axes of the conventional cell.", "The remaining notes are on the crystal's structure and ground state.", "r²SCAN binds monovalent Cu in oxides too weakly against divalent Cu and the metal, by about 0.1 eV for each Cu atom in our test against measurement. So it makes Cu₂O unstable against CuO and Cu, though the real one is stable.", "r²SCAN puts Cu's and Ag's filled d levels too high, so such a compound's gap is typically 0.8 to 1.5 eV too narrow, and can close."], "values": {"r²SCAN_gap_without_the_coupling_eV": 0.81, "r²SCAN_gap_with_the_coupling_eV": 0.73, "valence_top_at": "Γ", "conduction_bottom_at": "zone-boundary point k = (0, 0.5, 1)", "valence_spin_splitting_meV": 0, "valence_spin_splitting_coefficient_α_eV_Å": 0, "conduction_spin_splitting_meV": 0, "conduction_spin_splitting_coefficient_α_eV_Å": 0}, "structure": {"cell": {"a": 5.829, "c": 28.408}, "sites": [["Ba", "6c", 0, 0, 0.1273], ["Ba", "6c", 0, 0, 0.2792], ["Cu", "6c", 0, 0, 0.394], ["Re", "3a", 0, 0, 0], ["Re", "3b", 0, 0, 0.5], ["O", "18h", 0.1512, 0.8488, 0.0391], ["O", "18h", 0.1534, 0.8466, 0.462]], "relaxed_in": "r²SCAN", "starting_structure": "a calculated one from the Alexandria database"}, "ground_state": {"method": "r²SCAN", "program": "dft", "energy_above_hull_meV_per_atom": 26, "magnetic_order": "none"}, "notes_on_the_results": {"notes": ["Without the coupling, neither edge is a threefold level that lies clear of the other bands, so no split-off energy is given."]}, "run_times": {"this_property": ["r²SCAN+SOC single point with band energies (20 atoms, 64 k-points, with a search for the band edges over many further k-points): 23 s on 16 vCPUs (Intel Xeon)."]}}